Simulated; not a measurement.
{"formula": "CoC4O4·4H2O", "space_group": "C2/c", "property": "relaxed structure and formation energy", "method": {"name": "r²SCAN+U+rVV10 (U = 2.3 eV on Co)", "program": "dft", "known_error": "On molecular and organic crystals with hydrogen in our tests, none with a Hubbard U, it put 14 formation energies 0.1 eV per atom below their measured enthalpies, and made volumes 5% too small, on average. Its competing phases and elements may have used one too. Put on one zero, their energies agreed within 0.13 meV per atom in nine of ten, but about one magnetic run in fifty ended in another state."}, "notes": ["The hull is built from a list of measured and predicted phases of these elements, in the same method. Most of those were relaxed by a learned potential and then loosely by DFT, which in a few left the potential's cell as it was.", "The energies of the metals with a U, and of O₂, F₂ and Cl₂, each have a shift that is fitted to measured formation enthalpies.", "The formation energy leaves out zero-point energy, which matters with so much hydrogen.", "A label such as H1 counts that element's sites, in the structure's order.", "The formation energy is relative to Co's fitted energy, H₂ molecules, graphite and O₂'s fitted energy.", "Our list of phases has no other structure of this formula, so none was compared.", "In our tests on oxides, the gap in r²SCAN with a U missed measured ones by 0.5 eV on average, and was about as often too wide as too narrow.", "r²SCAN+U+rVV10 can choose the wrong magnetic order, or give one to a crystal that really has none."], "caution": "Some of these results are doubtful; see the notes after them.", "structure": {"cell": {"a": 8.705, "b": 13.461, "c": 6.577, "beta": 99.26}, "sites": [["Co", "4c", 0.25, 0.25, 0], ["H", "8f", 0.1012, 0.2498, 0.6089], ["H", "8f", 0.1374, 0.125, 0.2468], ["H", "8f", 0.1497, 0.0653, 0.0495], ["H", "8f", 0.2027, 0.1517, 0.6238], ["C", "8f", 0.0252, 0.425, 0.9968], ["C", "8f", 0.1168, 0.483, 0.5028], ["O", "8f", 0.0501, 0.3336, 0.9931], ["O", "8f", 0.1205, 0.1312, 0.0979], ["O", "8f", 0.1858, 0.2139, 0.6938], ["O", "8f", 0.2568, 0.4607, 0.5048]], "relaxed_in": "r²SCAN+U+rVV10 (U = 2.3 eV on Co)", "before_relaxation": {"source": "a measured one from the Crystallography Open Database", "space_group": "C2/c", "cell": {"a": 8.967, "b": 13.356, "c": 6.712, "beta": 99.41}, "sites": [["Co", "4c", 0.25, 0.25, 0], ["H", "8f", 0.091, 0.244, 0.635], ["H", "8f", 0.15, 0.139, 0.241], ["H", "8f", 0.156, 0.068, 0.049], ["H", "8f", 0.203, 0.148, 0.646], ["C", "8f", 0.0263, 0.425, 0.9965], ["C", "8f", 0.1119, 0.4817, 0.5017], ["O", "8f", 0.0535, 0.3334, 0.9915], ["O", "8f", 0.1255, 0.1302, 0.0984], ["O", "8f", 0.1812, 0.2118, 0.7007], ["O", "8f", 0.2477, 0.4584, 0.5029]]}}, "values": {"formation_energy_eV_per_atom": -0.932, "energy_above_hull_meV_per_atom": 148, "band_gap_eV": 2.68, "gap_is_direct": true, "least_direct_gap_eV": 2.68, "density_g_per_cm3": 2.12, "volume_Å3_per_atom": 9.06, "magnetic_order": "antiferromagnetic", "kind_of_order_is_decided_in_this_method": false, "net_moment_μB_per_formula_unit": 0.0, "dimensions_of_bonding": 1, "is_polar": false, "nearest_neighbours_Å": {"H–O": 0.97, "C–O": 1.25, "Co–O": 2.06}, "neighbours": {"Co": "6 O (2 at 2.06, 2 at 2.07 and 2 at 2.12 Å) [CoO₆ octahedron, angles 86 to 94°]", "H1 and H4": "1 O at 0.98 Å, facing 1 O at 1.78 to 1.80 Å (O–H···O 166 to 177°)", "H2": "1 O at 0.97 Å, facing 1 O at 2.09 Å (O–H···O 144°)", "H3": "1 O at 0.99 Å, facing 1 O at 1.69 Å (O–H···O 166°)", "C1 and C2": "1 O at 1.25 Å and 2 C at 1.46 to 1.47 Å", "O1": "1 C at 1.25 Å and 1 Co at 2.07 Å (C–O–Co 133°)", "O2 and O3": "2 H at 0.97 to 0.99 Å (104 to 108° apart) and 1 Co at 2.06 to 2.12 Å", "O4": "1 C at 1.25 Å"}, "lowest_mixture_of_other_formulas": [{"formula": "H2O", "space_group": "R-3", "share_of_atoms": 0.571, "formation_energy_eV_per_atom": -1.085, "structure_is_from": "the Materials Project"}, {"formula": "CoCO3", "space_group": "R-3c", "share_of_atoms": 0.238, "formation_energy_eV_per_atom": -1.506, "structure_is_from": "the Materials Project"}, {"formula": "C", "share_of_atoms": 0.119}, {"formula": "CO2", "space_group": "Pa-3", "share_of_atoms": 0.071, "formation_energy_eV_per_atom": -1.419, "structure_is_from": "the Materials Project"}], "energy_above_that_mixture_meV_per_atom": 148}, "measured": ["Measured at 298 K: a = 8.967 Å, b = 13.356 Å, c = 6.712 Å and β = 99.41° (Lee et al., Acta Crystallographica B, 1996; COD 2101640). The relaxed volume is 4.1% smaller. In the measured cell, the relaxed fractional coordinates put every atom but H within 0.09 Å of its measured place, and every H within 0.23 Å. A measured place of H is often rough, above all where it was found with X-rays, which hardly see H and put it too near the atom that it is bonded to.", "Measured: volume 9.44 Å³/atom (298 K, diffraction)."], "notes_on_the_results": {"notes": ["DFT reaches this structure both by itself and after a learned potential has taken the relaxation's first steps. No distortion of lower symmetry was looked for, except any that an order of spins or orbitals brings, so the crystal may be unstable against one.", "The lowest orders that were compared lie within 1 meV per magnetic atom of each other, so in this method the crystal would order only below about 10 K, if at all, unless other pairs of spins couple more strongly.", "The strongest bonds, judged by their lengths, form chains, and the shortest contact between those is H–O at 1.78 Å. Between atoms other than H it is O–O at 2.74 Å.", "The relaxed crystal is itself among the listed phases, one from the Materials Project, and the Materials Project or the COD lists a sample in its space group.", "The magnetic order is undecided, since the lowest states are too close to rank with confidence.", "The gap depends on the order: in r²SCAN+U+rVV10 and on the same k-points, another state, with a net moment of 3.0 μB per formula unit, has a gap that is 0.09 eV narrower.", "Occupations of the d shells' natural orbitals, out of 1 for each spin, with U = 2.3 eV on Co: Co, majority 1.00 × 4, 0.99 and minority 1.00, 0.99, 0.11, 0.10, 0.03.", "The electrons with a U may settle in several states, and this is the lowest that a search found in this cell.", "The band gap is direct, at the zone-boundary point k = (0, 1, 0). Here k is in the reciprocal axes of the conventional cell."]}, "run_times": {"relaxation_and_ground_state": ["The learned potential PET-OMat, first guess at the structure, which DFT may not use (42 atoms): 19 s on 4 vCPUs (AMD EPYC).", "r²SCAN+U+rVV10 single point, 19 runs: from 8 s (42 atoms, 24 k-points, light settings) to 45 s (84 atoms, 24 k-points, spin-polarised, light settings) on 16 vCPUs (AMD EPYC), summing to 5.1 min.", "r²SCAN+U+rVV10 search for the lowest filling of the orbitals, 2 runs (42 atoms, 8 k-points, spin-polarised, light settings): 6.3 to 7.5 min each on 4 vCPUs (AMD EPYC).", "r²SCAN+U+rVV10 search for the lowest filling of the orbitals (42 atoms, 8 k-points, spin-polarised, light settings): 32 s on 16 vCPUs (AMD EPYC).", "r²SCAN+U+rVV10 relaxation, 5 runs (42 atoms, spin-polarised): from 16 s (24 k-points, 2 steps) to 77 s (120 k-points, 2 steps) on 16 vCPUs (AMD EPYC), summing to 3.2 min.", "r²SCAN+U+rVV10 single point with band energies, 3 runs (42 atoms, 120 k-points, spin-polarised): from 45 s (bands at 17 k-points) to 63 s (bands at 130 k-points) on 16 vCPUs (AMD EPYC), summing to 2.6 min.", "Together these used 4.0 vCPU-hours."]}}